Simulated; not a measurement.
{"formula": "ScPd2Au", "space_group": "P4/mmm", "property": "relaxed structure and formation energy", "method": {"name": "r²SCAN", "program": "our DFT code", "known_error": "On alloys and other crystals with few anions or none in our tests, it missed measured formation enthalpies by 0.05 eV per atom and volumes by 1.5% on average. Its competing phases and elements may have used one too. Put on one zero, their energies agreed within 0.13 meV per atom in nine of ten, but about one magnetic run in fifty ended in another state."}, "notes": ["A learned potential took the relaxation's first steps, and DFT finished it. No distortion of lower symmetry was looked for, except any that an order of spins or orbitals brings, so the crystal may be unstable against one.", "The values with spin–orbit coupling rest on a further run, with no atom moved. All the others leave it out. In our tests on six compounds, our DFT code and VASP differed by 0.01 eV per atom on average in the coupling's effect on the formation energy.", "The hull is built from a list of measured and predicted phases of these elements, in the same method. Most of those were relaxed by a learned potential and then loosely by DFT, which in a few left the potential's cell as it was.", "In our tests the cohesive energies of 22 transition metals missed by 0.4 eV per atom on average, and a compound carries its elements' errors in proportion.", "The states at the Fermi level are averaged over about 0.1 eV.", "The formation energy is relative to hcp Sc (ferromagnetic in r²SCAN, unlike the real metal; the moments lower it by about 40 meV per atom), fcc Pd (ferromagnetic in r²SCAN, unlike the real metal; the moments lower it by about 10 meV per atom) and fcc Au."], "structure": {"cell": {"a": 4.076, "c": 3.907}, "sites": [["Sc", "1a", 0, 0, 0], ["Pd", "2e", 0, 0.5, 0.5], ["Au", "1c", 0.5, 0.5, 0]], "relaxed_in": "r²SCAN", "before_relaxation": {"source": "a calculated one from the Open Quantum Materials Database", "space_group": "P4/mmm", "cell": {"a": 4.112, "c": 3.918}, "sites": [["Sc", "1a", 0, 0, 0], ["Pd", "2e", 0, 0.5, 0.5], ["Au", "1c", 0.5, 0.5, 0]]}}, "values": {"formation_energy_eV_per_atom": -0.866, "energy_above_hull_meV_per_atom": 0, "cohesive_energy_eV_per_atom": 4.78, "band_gap_eV": 0.0, "states_at_fermi_level_per_eV_per_atom": 0.19, "unenhanced_sommerfeld_coefficient_mJ_per_K2_per_mol_of_atoms": 0.44, "density_g_per_cm3": 11.63, "volume_Å3_per_atom": 16.23, "magnetic_order": "none", "formation_energy_with_spin_orbit_eV_per_atom": -0.877, "band_gap_with_spin_orbit_eV": 0.0, "states_at_fermi_level_with_spin_orbit_per_eV_per_atom": 0.19, "dimensions_of_bonding": 3, "is_polar": false, "nearest_neighbours_Å": {"Pd–Au": 2.82, "Sc–Pd": 2.82}, "neighbours": {"Sc": "8 Pd at 2.82 Å and 4 Au at 2.88 Å [cuboctahedron]", "Pd": "4 Sc at 2.82 Å, 4 Au at 2.82 Å and 4 Pd at 2.88 Å [cuboctahedron]", "Au": "8 Pd at 2.82 Å and 4 Sc at 2.88 Å [cuboctahedron]"}, "shortest_distances_of_other_pairs_Å": {"Sc–Sc": 3.91, "Au–Au": 3.91}, "lowest_mixture_of_other_formulas": [{"formula": "Sc2Pd5Au", "space_group": "Pbam", "share_of_atoms": 0.8, "formation_energy_eV_per_atom": -0.895, "structure_is_from": "OQMD"}, {"formula": "ScAu4", "space_group": "I4/m", "share_of_atoms": 0.125, "formation_energy_eV_per_atom": -0.582, "structure_is_from": "the Materials Project"}, {"formula": "ScAu2", "space_group": "I4/mmm", "share_of_atoms": 0.075, "formation_energy_eV_per_atom": -0.874, "structure_is_from": "the Materials Project"}], "energy_above_that_mixture_meV_per_atom": -11}, "notes_on_the_results": {"notes": ["Another structure of this formula, one built by analogy in space group Fm-3m, lies 128 meV per atom above the crystal.", "The relaxed crystal is itself among the listed phases, one from OQMD.", "No lower state came from starting with parallel spins."]}, "run_times": {"relaxation_and_ground_state": ["The learned potential PET-MAD, first guess at the structure, which DFT may not use (4 atoms): 11 s on 4 vCPUs (AMD EPYC).", "Our DFT code, r²SCAN single point, 4 runs (4 atoms): from 5 s (490 k-points, light settings) to 8 s (490 k-points, spin-polarised, light settings) on 4 vCPUs (AMD EPYC), summing to 26 s.", "Our DFT code, r²SCAN relaxation (4 atoms, 588 k-points, 6 steps): 16 s on 4 vCPUs (AMD EPYC).", "Our DFT code, r²SCAN relaxation (4 atoms, 3,168 k-points, 4 steps): 9 s on 16 vCPUs (AMD EPYC).", "Our DFT code, r²SCAN single point with band energies (4 atoms, 640 k-points, bands at 307 k-points): 11 s on 4 vCPUs (AMD EPYC).", "Our DFT code, r²SCAN single point with density of states (4 atoms, 2,000 k-points): 15 s on 4 vCPUs (AMD EPYC).", "Our DFT code, r²SCAN+SOC single point with density of states (4 atoms, 2,000 k-points): 17 s on 16 vCPUs (AMD EPYC).", "Together these used 12 vCPU-minutes."]}}